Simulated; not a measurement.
{"step": "Al(N(CH3)2)I* → Al(N(CH3)2)* + I*", "face": "Al₃Ta(110)", "about": "Part of a network of reactions for the thermal atomic layer deposition of Al3Ta on itself. The slab was cut from the crystal at rev-vdW-DF2's lattice (a = 3.846, c = 8.550 Å), and is 8.1 Å thick, with its lowest 57% of atoms held and Al outermost. In rev-vdW-DF2 it had the lowest surface energy of 23 endings of 9 low-index faces that aren't polar, each in its smallest cell, at chemical potentials midway between those of the film's equilibria with its two neighbouring solids. In rev-vdW-DF2's tests of this slab with Cl, CO and an adatom, a finer k-mesh than the energies' moved an energy of adsorption by up to 0.01 eV (0.7%), a wider cell (where the site was the same) by 0.01 eV (0.6%), and more held layers by 0.04 eV (2.3%), where the percentages are of those energies' mean size.", "method": "Plane-wave PAW DFT in our DFT code. rev-vdW-DF2 made the structures and vibrations, from starts that learned potentials proposed, and r²SCAN+rVV10, optB88-vdW and RPBE are single points on those structures. optB88-vdW is close kin to rev-vdW-DF2, so their agreement shows little, and RPBE has no dispersion, so it binds large fragments too weakly. A star marks what is adsorbed. Each fragment is alone in its cell on a clean face, where a film that grows is crowded and rough. Energies are electronic, with no zero-point energy unless they say so. The slab is Al66Ta18, with its lowest 48 atoms held, in a cell of 1.40 nm² by 25 Å, with a dipole correction. Its k-mesh is 2×2 shifted for structures and 3×3 for energies, which are extrapolated from a Gaussian smearing of 0.2 eV. Each energy had a search for lower electronic states. rev-vdW-DF2's also tested for a magnet, and the other methods have spin only where it found one. Wavenumbers are with the slab held still, so by the reduced mass the stretch of a bond to one of its atoms is too low, by up to about half where that atom is much the lighter. Reactants and products are each at their lowest found, and apart, from runs that aren't among those timed here. Atoms count as bonded within 1.22 times the sum of their covalent radii plus 0.1 Å, and hollows of different stacking aren't told apart.", "search": "The learned potential PET-MAD began 18 scans and 40 guesses with the bonds half made, and refined the lowest, which it also tried at 24 other places. Another learned potential climbed from 32 copies of the lowest tops. DFT tried 2 of the lowest paths, and a lower one may exist. Moves between sites and conformers are taken to be faster than the step. One calculator jumped between all these structures, which is the likely cause of any warning on its trajectory's energy.", "known_errors": ["Against 15 barriers of small molecules on Ru, Rh, Ir and NiAl, derived from measurements (three are those of functionals that match molecular beams, one of them RPBE), the mean absolute error was 0.41 eV (46% of the mean size) in rev-vdW-DF2, 0.50 (55%) in r²SCAN+rVV10, 0.35 (39%) in optB88-vdW and 0.16 (18%) in RPBE. On average rev-vdW-DF2 put the 7 from the gas 0.56 eV (77%) too low, the 5 splittings on the surface 0.29 eV (31%) too low and the 3 recombinations 0.28 eV (22%) too high. In rev-vdW-DF2, 29 differences between them of over 0.2 eV (0.87 on average) were 58% off, and 86% had the right sign. So rev-vdW-DF2 missed our pass mark (0.2 eV and 25%, with differences under 50% off and 85% right in sign). RPBE met it. Trends between faces are barely tested. No measured case had a halogen, a precursor or a large ligand, or was on Mo or a silicide.", "In all 26 whole reactions that were checked against tabulated enthalpies (of metal halides, carbonyls and RuO₄), all four methods put the way from the gaseous precursor to the film too far uphill, by a mean 1.6 to 1.9 eV a molecule (47% to 57% of the mean size). Their spread doesn't show this error, and how it's shared among the steps is unknown.", "A random 162 steps were searched again on PET-MAD alone, about three times as hard and from another seed. In rev-vdW-DF2 its top was over 0.1 eV lower (about 14% of a typical barrier) in 24, and that much higher in 11. Only 10 of the lower ones were converged saddles that lead to the products, and those were at most 0.5 eV lower.", "As a test of the program alone, VASP made r²SCAN+rVV10 single points on the same structures for 1099 steps of smaller fragments without spin. Its barriers differed from our DFT code's by a mean 0.004 eV (0.6% of their mean size), and by at most 0.03."], "outcome": "The top is a saddle that was converged on DFT's forces, with a negative curvature along its mode. DFT relaxations from its two sides gave the structures before and after it. Those could stop at 0.05 eV/Å, so either may be a shelf and no true minimum.", "top_above_the_reactants_eV": {"rev-vdW-DF2": 0.67, "r²SCAN+rVV10": 0.84, "optB88-vdW": 0.64, "RPBE": 0.65, "range": "0.20 eV, 29% of their mean size (0.20 eV without RPBE)"}, "reaction_energy_eV": {"rev-vdW-DF2": 0.65, "r²SCAN+rVV10": 0.79, "optB88-vdW": 0.65, "RPBE": 0.61, "range": "0.18 eV, 27% of their mean size (0.14 eV without RPBE)", "signs": "agree"}, "rates": {"about": "By transition-state theory, at kT/h over the highest in free energy of the top and the two sides, with no tunnelling, diffusion or count of equivalent paths. Where two fragments meet, a constant is per site, and is to be multiplied by both coverages. The adsorbate's atoms vibrate harmonically on a rigid slab, with imaginary modes and those under 50 cm⁻¹ raised to that, which understates the entropy of what is loosely bound.", "°C": [200, 300, 400], "forward": {"rev-vdW-DF2_zero_point_change_to_the_top_eV": -0.01, "rev-vdW-DF2_prefactor_over_the_top_at_300_°C_per_s": "1.4e+12", "log10_rate_constant_per_s": {"rev-vdW-DF2": [5.1, 6.3, 7.2], "r²SCAN+rVV10": [3.2, 4.8, 5.9], "optB88-vdW": [5.4, 6.6, 7.4], "RPBE": [5.3, 6.5, 7.4], "range": [2.2, 1.8, 1.5], "range_without_RPBE": [2.2, 1.8, 1.5]}}, "backward": {"rev-vdW-DF2_zero_point_change_to_the_top_eV": 0.0, "rev-vdW-DF2_prefactor_over_the_top_at_300_°C_per_s": "1.4e+12", "log10_rate_constant_per_s": {"rev-vdW-DF2": [11.9, 12.0, 12.0], "r²SCAN+rVV10": [11.5, 11.7, 11.7], "optB88-vdW": [12.3, 12.3, 12.3], "RPBE": [11.8, 11.9, 11.9], "range": [0.8, 0.6, 0.6], "range_without_RPBE": [0.8, 0.6, 0.6]}}}, "in_rev-vdW-DF2": {"apart": {"Al(N(CH3)2)I*": "Al to 4 Al and 1 Ta; N to 1 Al", "Al(N(CH3)2)*": "Al to 4 Al and 1 Ta; N to 1 Al", "I*": "I to 2 Al"}, "along_the_path": {"before": {"eV_against_the_top_on_the_structures_mesh": -0.72, "parting_Al1–I11_Å": 2.57, "bonded": "Al to 4 Al and 1 Ta; N to 1 Al"}, "top": {"eV_against_the_top_on_the_structures_mesh": 0.0, "parting_Al1–I11_Å": 5.52, "bonded": "Al to 4 Al and 1 Ta; N to 1 Al; I to 1 Al"}, "after": {"eV_against_the_top_on_the_structures_mesh": -0.1, "parting_Al1–I11_Å": 5.35, "bonded": "Al to 4 Al and 1 Ta; N to 1 Al; I to 2 Al"}}, "at_the_top": {"bonds_to_the_slab_Å": {"Al1–Al(s)": [2.5, 2.73, 2.93, 2.95], "Al1–Ta(s)": [2.62], "N6–Al(s)": [2.1], "I11–Al(s)": [2.63]}, "own_bonds_Å": {"Al1–N6": 1.95, "C2–N6": 1.48, "N6–C7": 1.48}, "bader_charge_e": "not given, as its basins were doubtful", "work_function_eV": {"clean": 4.01, "with_it": 4.08}, "d_band_centre_of_the_bonded_atoms_when_clean_eV": 0.47, "largest_move_of_a_slab_atom_Å": 0.68, "wavenumbers_cm-1": "14i 25 83 103 111 113 179 198 234 247 263 280 342 414 519 880 1014 1072 1089 1132 1200 1382 1408 1414 1434 1437 1454 2893 2899 2956 2960 2968 2983", "structure_Å": "Al1 0.00 0.00 1.13; C2 -1.82 1.51 2.82; H3 -2.22 2.52 3.05; H4 -1.68 0.97 3.77; H5 -2.56 0.97 2.22; N6 -0.53 1.62 2.09; C7 0.47 2.24 2.97; H8 0.17 3.27 3.23; H9 0.58 1.67 3.91; H10 1.45 2.28 2.48; I11 4.98 -1.69 2.81; Ta(s) 0.83 0.39 -1.33; Al(s) -1.91 0.30 -1.08; Al(s) -0.61 2.49 0.17; Al(s) 2.02 -1.81 -0.03; Al(s) -0.75 -2.29 0.46; Al(s) 4.80 -1.81 0.19"}}, "run_times": ["a search for a fragment's poses with the learned potential PET-MAD (95 atoms): 559 s on 16 vCPUs (AMD EPYC).", "a search for a step's saddles with the learned potential PET-MAD (95 atoms): 911 s on 16 vCPUs (AMD EPYC).", "rev-vdW-DF2 search for a saddle and its ends in our DFT code, with the learned potential PET-MAD choosing the steps (95 atoms): 1,217 s on 16 vCPUs (AMD EPYC).", "rev-vdW-DF2 relaxation of a slab in our DFT code (84 atoms): 35 s on 16 vCPUs (AMD EPYC).", "rev-vdW-DF2 single point on a slab in our DFT code, with a search for lower electronic states, 3 runs (84 to 95 atoms): 18 to 336 s each on 16 vCPUs (AMD EPYC).", "r²SCAN+rVV10 single point on a slab in our DFT code, with a search for lower electronic states, 2 runs (84 to 95 atoms): 126 to 142 s each on 16 vCPUs (AMD EPYC).", "optB88-vdW single point on a slab in our DFT code, with a search for lower electronic states, 2 runs (84 to 95 atoms): 29 to 100 s each on 16 vCPUs (AMD EPYC, Intel Xeon).", "RPBE single point on a slab in our DFT code, with a search for lower electronic states, 2 runs (84 to 95 atoms): 28 to 69 s each on 16 vCPUs (AMD EPYC, Intel Xeon).", "searches for saddles and their ends with a learned potential, and not DFT (95 atoms): 9 s on one shared H100.", "rev-vdW-DF2 force constants of an adsorbate by finite differences in our DFT code, 2 runs (95 atoms): 514 to 775 s each on 16 vCPUs (AMD EPYC, Intel Xeon)."]}